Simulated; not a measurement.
{"material": "amorphous Si₅₃N₂₆H₁₃O₈ at 2.185 g/cm³", "nominal_atomic_percent": {"H": 13.0, "N": 26.0, "O": 8.0, "Si": 53.0}, "how_its_cells_were_made": "Learned potentials (NEPs) cooled 6 melts of about 108 atoms (starting temperature 3500 to 4000 K) at 7.6 to 34 K/ps, at the stated density. Of several coolings of each, the amorphous one of lowest energy was annealed by the learned potential PET-MAD. The amorphous ones were 6 from NEP89. VASP, in r²SCAN+rVV10 without spin, then relaxed each glass's atoms at 0 K. Springs hindered gas molecules from forming while it was hot, and O from bonding to C or H. The density is an input. So fast a quench leaves far more dangling bonds than a real film has, and the composition may really crystallise or unmix.", "cell": "Number 3 of 6. One cell's values scatter about the glass's.", "atoms_in_the_cell": {"H": 14, "N": 28, "O": 8, "Si": 57}, "structure": {"method": "A learned potential's quench, last relaxed in r²SCAN+rVV10 by our DFT code.", "cubic_cell_side_angstrom": 11.751, "positions_angstrom": {"H": [[8.04, 11.2, 7.35], [9.45, 4.7, 2.04], [5.3, 2.4, 0.45], [2.64, 3.83, 0.25], [10.57, 7.42, 10.36], [8.49, 1.7, 11.07], [3.08, 10.74, 9.04], [9.31, 0.98, 5.47], [9.13, 8.92, 10.92], [5.56, 5.6, 6.36], [9.8, 4.08, 8.06], [1.47, 9.57, 10.5], [2.17, 6.54, 5.85], [0.14, 8.62, 6.41]], "N": [[9.03, 1.9, 1.9], [10.78, 9.46, 1.16], [11.4, 3.41, 1.03], [1.66, 3.34, 10.37], [11.5, 1.98, 3.47], [11.62, 10.8, 3.46], [10.72, 10.94, 10.48], [0.97, 1.91, 8.11], [10.64, 3.58, 7.77], [9.99, 0.68, 8.26], [11.27, 7.79, 3.58], [11.54, 4.9, 3.46], [11.62, 5.01, 10.43], [9.76, 0.23, 4.97], [3.05, 4.64, 0.74], [0.22, 9.42, 5.79], [0.76, 3.33, 5.7], [11.1, 6.42, 1.02], [1.45, 0.46, 10.43], [2.17, 3.53, 3.25], [11.0, 2.09, 10.35], [11.38, 0.51, 1.02], [0.73, 0.48, 5.72], [2.6, 6.07, 10.07], [8.33, 11.04, 0.35], [1.28, 5.09, 7.9], [1.72, 10.24, 1.44], [0.58, 10.66, 8.21]], "O": [[7.23, 7.92, 3.85], [7.47, 7.34, 11.64], [9.25, 6.24, 4.34], [9.11, 5.4, 11.14], [5.82, 7.69, 5.95], [9.03, 7.69, 2.1], [11.25, 5.78, 5.95], [9.68, 9.67, 8.28]], "Si": [[10.81, 1.94, 1.87], [7.66, 2.79, 2.67], [8.15, 1.03, 0.61], [11.11, 9.37, 4.31], [2.63, 5.99, 7.16], [8.99, 10.41, 4.95], [5.48, 3.57, 8.52], [11.37, 0.5, 4.39], [3.24, 9.82, 1.25], [7.38, 2.73, 7.29], [5.45, 7.27, 9.2], [1.7, 10.69, 9.58], [2.03, 1.86, 9.54], [5.99, 1.57, 1.48], [4.36, 7.67, 0.89], [4.48, 4.64, 6.69], [10.69, 10.87, 8.76], [3.7, 5.77, 11.37], [5.51, 10.38, 7.4], [3.54, 10.75, 6.1], [6.41, 8.29, 7.38], [9.72, 10.06, 11.63], [8.23, 0.79, 8.24], [1.41, 4.94, 9.62], [0.05, 3.43, 11.09], [10.89, 6.2, 4.4], [6.64, 10.92, 5.23], [7.04, 5.1, 2.11], [6.1, 11.7, 9.39], [3.4, 4.38, 2.4], [3.49, 2.22, 3.19], [7.56, 5.7, 11.63], [4.91, 6.19, 2.75], [1.1, 10.71, 6.54], [6.15, 1.32, 5.88], [4.83, 10.13, 4.02], [11.58, 0.58, 11.05], [0.64, 3.45, 3.97], [4.8, 3.14, 4.91], [10.92, 4.88, 1.85], [0.16, 10.7, 1.76], [6.68, 10.54, 11.64], [5.16, 11.12, 1.69], [3.06, 7.46, 8.95], [0.08, 4.47, 6.83], [7.16, 3.27, 4.96], [4.32, 1.57, 8.87], [5.77, 5.18, 10.2], [1.44, 1.9, 6.45], [8.52, 9.56, 7.12], [11.03, 2.09, 8.58], [3.8, 1.31, 6.55], [10.63, 7.87, 1.9], [6.18, 8.27, 11.22], [8.22, 6.8, 3.18], [5.66, 7.88, 4.32], [10.58, 6.16, 11.12]]}}, "density": {"method": "It's an input.", "g_per_cm3": 2.18}, "pressure": {"method": "The static pressure at that density, in r²SCAN+rVV10 by our DFT code.", "known_error": "It was within 1.5 GPa of VASP's in 19 films. It depends on the quench, and isn't a prediction of a deposited film's stress.", "gpa": -2.9}, "thermal_conductivity": {"method": "Calculated by the harmonic theory of Allen and Feldman, in r²SCAN+rVV10 without spin, by our plane-wave PAW DFT code. That relaxed the cell's atoms again at its volume, to 0.003 eV/Å, and found its force constants by perturbation theory, at 500 eV and the k-point (¼, ¼, ¼). They were interpolated to 4×4×4 wavevectors. The long-ranged forces of the Born charges are left out in this cell, and the levels there are smeared by 0.05 eV. A mode's diffusivity sums its couplings to the others by the heat flux, and we gave that sum's delta function a Gaussian's standard deviation of 1.4 meV, which is four spacings of the lower half of the modes. The modes have Bose–Einstein statistics, and the structure is frozen at every temperature. Anharmonicity, the long free paths of sound waves, any electrons' heat and a film's interfaces are left out.", "known_error": "It failed its check, and can read far too low. For 17 films of silicon nitride, silicon and carbon at room temperature, it gave a median 0.7 of the measured value, and 0.4 to 1.0 for eight in ten. It told them apart no better than one constant does. Hydrogenated silicon came out at a third of the measured value, and a bulk diamond-like carbon at under a tenth. Three carbon films read 0.8 to 1.5 at room temperature, and 0.4 to 0.9 at 100 K.", "at_300_k_w_per_m_k": 0.687, "along_x_y_and_z_at_300_k_w_per_m_k": [0.632, 0.638, 0.791], "by_temperature_w_per_m_k": {"100 K": 0.352, "150 K": 0.491, "200 K": 0.583, "250 K": 0.645, "300 K": 0.687, "400 K": 0.741, "500 K": 0.771, "600 K": 0.789}, "notes_on_the_results": {"cautions": ["Its response to a field was very uneven, or off by over 10% by the program's estimate, so it was run again without the field."]}}, "run_times": ["r²SCAN+rVV10 relaxation, perturbation theory with a field and Allen–Feldman sums in our DFT code (107 atoms): 919 s on 16 vCPUs (AMD EPYC).", "r²SCAN+rVV10 relaxation, perturbation theory and Allen–Feldman sums in our DFT code (107 atoms): 759 s on 16 vCPUs (AMD EPYC)."]}